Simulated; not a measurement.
{"material": "amorphous Sc₀.₇Ba₀.₃O₀.₈₂N₀.₃₅ on AlGaAs₂", "family": "amorphous insulators on silicon, germanium and other cubic channels", "design": {"channel": "AlGaAs2", "host": "Sc", "guest": "Ba", "share": 0.3, "nitrogen": 0.3}, "what": "one periodic stack of amorphous Sc₀.₇Ba₀.₃O₀.₈₂N₀.₃₅ and AlGaAs₂(001), with two interfaces", "formula": "Al24Ba18Ga24Sc42As40N24O57", "method": "A stack is periodic, with two abrupt interfaces on AlGaAs₂(001), and has no native oxide, interlayer, hydrogen or fixed charge. Both of the channel's faces end in Al and Ga. The insulator has just enough extra anions to take the electrons of the faces' cut bonds. The channel is an unstrained, ordered cell of eight atoms, and not a random alloy. The insulator was melted and quenched between the faces by the learned potential PET-MAD, with every mass set to 25 u, under restraints that keep the channel whole, its back bonds free of anions, the anions apart and the film unpolarised. Then r²SCAN relaxed it for up to about eight steps at one k-point, with the channel's inner planes held, and lined up the two sides by the potentials at their atoms. The insulator's edges are medians over 6 cells of the glass alone, which PET-MAD quenched and r²SCAN relaxed. They are from PBE0 with 1/ε∞ of exact exchange, in one snapshot of PET-MAD's zero-point and 300 K vibrations. The channel's edges are HSE06's at r²SCAN's lattice, with the valence edge raised as spin–orbit coupling raises r²SCAN's. The code is our DFT code, but for the channel's lattice and spin–orbit shift and the glass's ε∞, which are VASP's.", "check_against_measurements": {"summary": "This method failed its check, against internal photoemission from one group on 12 channels and photoemission from seven groups on silicon. Between channels, a change in the insulator's conduction edge over the channel's valence edge was 0.68 eV off (root mean square), where 0.5 was allowed and predicting no change gives 0.70. A change of insulator was 0.69 eV off for electrons, against 0.64, and 0.87 for holes, against 0.92. Without silica, both were about twice as far off as predicting no change. Against internal photoemission, the conduction edges of insulators other than silica lay 0.5 eV too low on silicon, on average, and 0.5 eV too high on germanium. Barriers for holes were 0.7 eV too high on average, and Al₂O₃'s and HfO₂'s on silicon 0.9 to 2.3 eV too high. Nine of the alloy channels weren't compared, SiGe among them. The channel's gap, which the barrier for electrons subtracts, is unchecked, as are the density, the permittivity and the bonds.", "properties": {}}, "caveats": ["The potential feels no long-range field, and it sets where the ions near the interface end up, and so the interface's dipole. Melting eight pairs again in r²SCAN moved their mean barriers by up to 0.7 eV, and the standard errors leave that out.", "A stack has a gap if r²SCAN gives it over 0.3 eV at its one k-point. The others are averaged in, and the mean is unsound if they are the majority.", "By our own rule, a cell is partly crystallised if its cations' strongest Bragg peak is over half a perfect crystal's. Glassy ones have 0.15 to 0.4 of it, and some lie between.", "The hybrid's gaps of these glasses can miss those of real films by about 2 eV either way. Silica's is 9.9 eV against a measured 8.9 (Afanas'ev and Stesmans, 2000)."], "this_stack": {"electron_barrier_ev": 0.479, "hole_barrier_ev": 1.258, "r2scan_gap_at_one_k_point_ev": 1.561}, "mean_of_all_stacks": {"electron_barrier_ev": 0.566, "hole_barrier_ev": 1.17, "percent_with_a_gap": 100.0}, "partly_crystallised": false, "strongest_bragg_peak_of_the_cations": 0.266, "mean_atom_of_the_channel_faces": {"bonds_to_insulator_anions": 1.875, "bonds_to_insulator_cations": 0.125, "bonds_along_the_face": 0.0, "share_with_under_four_bonds": 0.188}, "largest_force_left_ev_angstrom": 0.324, "quench_ps": 13.8, "structure_from_learned_potential": {"lattice_angstrom": [[11.347, 0.0, 0.0], [0.0, 11.347, 0.0], [0.0, 0.0, 35.474]], "sites_fractional": [["Al", 0.9741, 0.9809, 0.4], ["Ga", 0.2744, 0.2827, 0.3967], ["Al", 0.9866, 0.4916, 0.403], ["Ga", 0.284, 0.765, 0.4049], ["Al", 0.4967, 0.987, 0.4016], ["Ga", 0.8013, 0.2895, 0.388], ["Al", 0.4898, 0.4839, 0.4035], ["Ga", 0.7596, 0.7838, 0.3939], ["As", 0.1263, 0.3881, 0.3598], ["As", 0.3757, 0.1246, 0.3627], ["As", 0.1313, 0.872, 0.3661], ["As", 0.3841, 0.6244, 0.3614], ["As", 0.6297, 0.3796, 0.3615], ["As", 0.8844, 0.1235, 0.3561], ["As", 0.6235, 0.8884, 0.3551], ["As", 0.8731, 0.6271, 0.3616], ["Al", 0.0087, 0.2561, 0.3187], ["Ga", 0.2494, 0.0004, 0.3221], ["Al", 0.0053, 0.7507, 0.3222], ["Ga", 0.2554, 0.5072, 0.3197], ["Al", 0.5011, 0.2481, 0.3213], ["Ga", 0.7522, 0.0048, 0.3171], ["Al", 0.5016, 0.751, 0.3196], ["Ga", 0.7517, 0.5057, 0.3195], ["As", 0.1246, 0.125, 0.2799], ["As", 0.3754, 0.375, 0.2799], ["As", 0.1246, 0.625, 0.2799], ["As", 0.3754, 0.875, 0.2799], ["As", 0.6246, 0.125, 0.2799], ["As", 0.8754, 0.375, 0.2799], ["As", 0.6246, 0.625, 0.2799], ["As", 0.8754, 0.875, 0.2799], ["Al", 0.0, 0.0, 0.2399], ["Ga", 0.25, 0.25, 0.2399], ["Al", 0.0, 0.5, 0.2399], ["Ga", 0.25, 0.75, 0.2399], ["Al", 0.5, 0.0, 0.2399], ["Ga", 0.75, 0.25, 0.2399], ["Al", 0.5, 0.5, 0.2399], ["Ga", 0.75, 0.75, 0.2399], ["As", 0.1246, 0.375, 0.1999], ["As", 0.3754, 0.125, 0.1999], ["As", 0.1246, 0.875, 0.1999], ["As", 0.3754, 0.625, 0.1999], ["As", 0.6246, 0.375, 0.1999], ["As", 0.8754, 0.125, 0.1999], ["As", 0.6246, 0.875, 0.1999], ["As", 0.8754, 0.625, 0.1999], ["Al", 0.0, 0.25, 0.1599], ["Ga", 0.25, 0.0, 0.1599], ["Al", 0.0, 0.75, 0.1599], ["Ga", 0.25, 0.5, 0.1599], ["Al", 0.5, 0.25, 0.1599], ["Ga", 0.75, 0.0, 0.1599], ["Al", 0.5, 0.75, 0.1599], ["Ga", 0.75, 0.5, 0.1599], ["As", 0.1246, 0.125, 0.12], ["As", 0.3754, 0.375, 0.12], ["As", 0.1246, 0.625, 0.12], ["As", 0.3754, 0.875, 0.12], ["As", 0.6246, 0.125, 0.12], ["As", 0.8754, 0.375, 0.12], ["As", 0.6246, 0.625, 0.12], ["As", 0.8754, 0.875, 0.12], ["Al", 0.0041, 0.9982, 0.0786], ["Ga", 0.2529, 0.2472, 0.0821], ["Al", 0.9976, 0.5012, 0.0798], ["Ga", 0.2514, 0.7497, 0.0784], ["Al", 0.4987, 0.0034, 0.0777], ["Ga", 0.7478, 0.2529, 0.0782], ["Al", 0.5014, 0.4981, 0.079], ["Ga", 0.7489, 0.7532, 0.0795], ["As", 0.1334, 0.3745, 0.0423], ["As", 0.3675, 0.1314, 0.038], ["As", 0.1216, 0.8622, 0.0361], ["As", 0.3878, 0.6335, 0.0362], ["As", 0.6022, 0.3599, 0.0361], ["As", 0.8947, 0.1415, 0.0386], ["As", 0.6322, 0.8845, 0.0369], ["As", 0.8691, 0.6221, 0.0394], ["Al", 0.0556, 0.2364, 0.9942], ["Ga", 0.2317, 0.0112, 0.0005], ["Al", 0.9751, 0.7516, 0.9942], ["Ga", 0.2965, 0.4621, 0.0082], ["Al", 0.4395, 0.2514, 0.9825], ["Ga", 0.7966, 0.9881, 0.002], ["Al", 0.5357, 0.7403, 0.9942], ["Ga", 0.7136, 0.5132, 0.0048], ["O", 0.9616, 0.8986, 0.8128], ["Ba", 0.3233, 0.1332, 0.5973], ["O", 0.0859, 0.5526, 0.6725], ["N", 0.4917, 0.7954, 0.5033], ["Sc", 0.206, 0.3833, 0.9258], ["O", 0.48, 0.7167, 0.8339], ["Sc", 0.2746, 0.5246, 0.8387], ["Sc", 0.0388, 0.9063, 0.8664], ["Sc", 0.4949, 0.7311, 0.4517], ["O", 0.9696, 0.8136, 0.6646], ["N", 0.3748, 0.5216, 0.781], ["O", 0.6045, 0.0496, 0.5318], ["O", 0.3916, 0.3756, 0.4171], ["N", 0.8983, 0.3648, 0.4223], ["Ba", 0.7421, 0.7772, 0.9281], ["Sc", 0.8611, 0.3155, 0.8675], ["Ba", 0.3996, 0.1359, 0.484], ["O", 0.0047, 0.6471, 0.9567], ["N", 0.5379, 0.1749, 0.9507], ["Ba", 0.314, 0.4722, 0.4784], ["N", 0.8677, 0.3567, 0.748], ["O", 0.279, 0.2746, 0.5392], ["O", 0.4466, 0.4626, 0.8554], ["O", 0.1154, 0.4858, 0.5216], ["Sc", 0.0321, 0.2502, 0.4439], ["Sc", 0.887, 0.5715, 0.853], ["Sc", 0.4906, 0.9903, 0.9343], ["Sc", 0.1074, 0.6948, 0.9119], ["Sc", 0.0936, 0.9615, 0.6699], ["Sc", 0.2053, 0.2431, 0.7016], ["O", 0.2522, 0.9131, 0.6929], ["Sc", 0.4651, 0.1763, 0.7729], ["Ba", 0.2082, 0.6289, 0.7264], ["O", 0.4821, 0.0606, 0.6484], ["Sc", 0.2869, 0.3599, 0.7728], ["Ba", 0.721, 0.9418, 0.474], ["N", 0.1677, 0.0276, 0.8508], ["N", 0.8897, 0.8747, 0.9766], ["N", 0.3409, 0.3739, 0.9662], ["O", 0.4161, 0.8627, 0.4159], ["O", 0.1068, 0.1038, 0.9726], ["O", 0.4559, 0.6234, 0.6378], ["O", 0.8995, 0.6136, 0.5188], ["Ba", 0.2363, 0.4914, 0.6214], ["O", 0.7408, 0.2345, 0.5983], ["Sc", 0.8092, 0.515, 0.771], ["O", 0.7936, 0.0908, 0.957], ["O", 0.6317, 0.957, 0.8983], ["O", 0.1442, 0.7585, 0.5183], ["Sc", 0.9569, 0.6351, 0.6451], ["Sc", 0.0623, 0.0373, 0.4911], ["Ba", 0.8031, 0.1798, 0.5368], ["Ba", 0.6802, 0.7973, 0.8185], ["O", 0.5604, 0.0562, 0.4392], ["O", 0.7348, 0.2643, 0.9065], ["Sc", 0.1737, 0.2174, 0.8438], ["N", 0.9482, 0.4557, 0.8925], ["Sc", 0.3304, 0.0039, 0.833], ["Ba", 0.617, 0.6205, 0.5894], ["O", 0.232, 0.5558, 0.9002], ["Sc", 0.7508, 0.0812, 0.8977], ["N", 0.9615, 0.5792, 0.7936], ["Ba", 0.3912, 0.832, 0.6322], ["O", 0.5934, 0.8376, 0.5955], ["O", 0.6472, 0.5913, 0.7742], ["O", 0.3911, 0.0221, 0.887], ["N", 0.1351, 0.378, 0.739], ["O", 0.104, 0.0345, 0.6186], ["O", 0.3229, 0.9036, 0.7837], ["Sc", 0.9075, 0.7674, 0.7176], ["Sc", 0.7551, 0.2666, 0.7907], ["O", 0.8663, 0.8869, 0.4158], ["O", 0.5768, 0.3076, 0.7893], ["O", 0.0592, 0.3445, 0.9582], ["O", 0.3235, 0.9992, 0.9581], ["Ba", 0.4759, 0.6244, 0.9045], ["O", 0.0136, 0.0737, 0.4374], ["N", 0.8017, 0.4156, 0.8237], ["O", 0.5065, 0.8146, 0.9522], ["O", 0.6764, 0.7465, 0.4379], ["Ba", 0.4992, 0.2502, 0.8765], ["O", 0.0547, 0.7904, 0.7473], ["O", 0.0237, 0.215, 0.4989], ["Sc", 0.5208, 0.1497, 0.6929], ["O", 0.2997, 0.7025, 0.4542], ["Sc", 0.2288, 0.0405, 0.9118], ["N", 0.9292, 0.3129, 0.6673], ["Ba", 0.6063, 0.647, 0.7055], ["O", 0.0184, 0.7153, 0.8639], ["Sc", 0.8951, 0.0716, 0.8232], ["Sc", 0.8417, 0.3604, 0.6198], ["Ba", 0.766, 0.5541, 0.4607], ["Ba", 0.1031, 0.0103, 0.7655], ["Sc", 0.9594, 0.53, 0.5674], ["Sc", 0.5233, 0.9039, 0.5485], ["Sc", 0.0223, 0.3896, 0.7914], ["O", 0.5273, 0.5494, 0.4465], ["Sc", 0.1113, 0.3174, 0.5379], ["Sc", 0.0556, 0.6281, 0.4942], ["N", 0.0535, 0.1117, 0.6968], ["N", 0.7046, 0.127, 0.694], ["Sc", 0.9386, 0.4725, 0.9472], ["O", 0.7835, 0.4188, 0.9673], ["N", 0.8305, 0.0992, 0.7676], ["O", 0.867, 0.6004, 0.7055], ["N", 0.3758, 0.2297, 0.7271], ["Sc", 0.7046, 0.2484, 0.9607], ["O", 0.4299, 0.7566, 0.7336], ["O", 0.5262, 0.0295, 0.7408], ["Sc", 0.2979, 0.8336, 0.5069], ["O", 0.0286, 0.574, 0.4417], ["Sc", 0.0541, 0.214, 0.6356], ["O", 0.2301, 0.9888, 0.4912], ["O", 0.0582, 0.6404, 0.5978], ["N", 0.9925, 0.3396, 0.5823], ["N", 0.1126, 0.88, 0.9197], ["O", 0.7463, 0.6662, 0.8669], ["Sc", 0.3782, 0.7169, 0.791], ["Sc", 0.9805, 0.437, 0.7053], ["N", 0.1829, 0.3874, 0.8202], ["O", 0.2035, 0.2677, 0.4442], ["Sc", 0.3806, 0.9189, 0.7318], ["Sc", 0.7106, 0.0074, 0.7362], ["O", 0.2165, 0.6821, 0.8118], ["O", 0.9912, 0.2283, 0.8264], ["O", 0.7494, 0.8345, 0.7277], ["O", 0.3485, 0.9093, 0.5607], ["Sc", 0.0469, 0.7301, 0.8032], ["O", 0.9322, 0.9822, 0.5214], ["Sc", 0.8769, 0.1981, 0.7122], ["Ba", 0.6982, 0.0326, 0.626], ["Sc", 0.9785, 0.9911, 0.9434], ["N", 0.337, 0.1745, 0.8121], ["Sc", 0.5337, 0.4847, 0.8049], ["O", 0.6271, 0.6257, 0.9774], ["O", 0.7529, 0.1579, 0.8415], ["N", 0.8328, 0.5443, 0.6103], ["Ba", 0.0392, 0.8565, 0.5728], ["N", 0.9114, 0.0146, 0.8871], ["N", 0.2144, 0.2774, 0.6455], ["O", 0.2286, 0.2342, 0.898]]}, "structure_after_r2scan": {"lattice_angstrom": [[11.347, 0.0, 0.0], [0.0, 11.347, 0.0], [0.0, 0.0, 35.474]], "sites_fractional": [["Al", 0.9641, 0.9782, 0.4006], ["Ga", 0.2649, 0.2733, 0.3965], ["Al", 0.9841, 0.4815, 0.4049], ["Ga", 0.2786, 0.771, 0.4026], ["Al", 0.4924, 0.9899, 0.4024], ["Ga", 0.7927, 0.2841, 0.3886], ["Al", 0.4782, 0.4803, 0.4021], ["Ga", 0.7555, 0.7797, 0.3962], ["As", 0.1212, 0.3834, 0.3596], ["As", 0.3727, 0.1227, 0.3621], ["As", 0.1245, 0.8746, 0.3655], ["As", 0.3781, 0.6253, 0.3606], ["As", 0.6244, 0.3792, 0.3613], ["As", 0.8779, 0.1206, 0.3561], ["As", 0.6222, 0.8868, 0.3567], ["As", 0.8734, 0.6247, 0.3643], ["Al", 0.0048, 0.2527, 0.3189], ["Ga", 0.2473, 0.999, 0.3214], ["Al", 0.0024, 0.7484, 0.3224], ["Ga", 0.2518, 0.504, 0.3196], ["Al", 0.4988, 0.2471, 0.321], ["Ga", 0.7486, 0.0011, 0.3171], ["Al", 0.5011, 0.7507, 0.3199], ["Ga", 0.7519, 0.505, 0.3203], ["As", 0.1246, 0.125, 0.2799], ["As", 0.3754, 0.375, 0.2799], ["As", 0.1246, 0.625, 0.2799], ["As", 0.3754, 0.875, 0.2799], ["As", 0.6246, 0.125, 0.2799], ["As", 0.8754, 0.375, 0.2799], ["As", 0.6246, 0.625, 0.2799], ["As", 0.8754, 0.875, 0.2799], ["Al", 0.0, 0.0, 0.2399], ["Ga", 0.25, 0.25, 0.2399], ["Al", 0.0, 0.5, 0.2399], ["Ga", 0.25, 0.75, 0.2399], ["Al", 0.5, 0.0, 0.2399], ["Ga", 0.75, 0.25, 0.2399], ["Al", 0.5, 0.5, 0.2399], ["Ga", 0.75, 0.75, 0.2399], ["As", 0.1246, 0.375, 0.1999], ["As", 0.3754, 0.125, 0.1999], ["As", 0.1246, 0.875, 0.1999], ["As", 0.3754, 0.625, 0.1999], ["As", 0.6246, 0.375, 0.1999], ["As", 0.8754, 0.125, 0.1999], ["As", 0.6246, 0.875, 0.1999], ["As", 0.8754, 0.625, 0.1999], ["Al", 0.0, 0.25, 0.1599], ["Ga", 0.25, 0.0, 0.1599], ["Al", 0.0, 0.75, 0.1599], ["Ga", 0.25, 0.5, 0.1599], ["Al", 0.5, 0.25, 0.1599], ["Ga", 0.75, 0.0, 0.1599], ["Al", 0.5, 0.75, 0.1599], ["Ga", 0.75, 0.5, 0.1599], ["As", 0.1246, 0.125, 0.12], ["As", 0.3754, 0.375, 0.12], ["As", 0.1246, 0.625, 0.12], ["As", 0.3754, 0.875, 0.12], ["As", 0.6246, 0.125, 0.12], ["As", 0.8754, 0.375, 0.12], ["As", 0.6246, 0.625, 0.12], ["As", 0.8754, 0.875, 0.12], ["Al", 0.0041, 0.9967, 0.0782], ["Ga", 0.2527, 0.2473, 0.082], ["Al", 0.9992, 0.4995, 0.0802], ["Ga", 0.2518, 0.7479, 0.0785], ["Al", 0.4989, 0.0018, 0.0777], ["Ga", 0.7479, 0.2515, 0.0785], ["Al", 0.5011, 0.4968, 0.0792], ["Ga", 0.7493, 0.7522, 0.0797], ["As", 0.1285, 0.3701, 0.0423], ["As", 0.3655, 0.1272, 0.0389], ["As", 0.1192, 0.8568, 0.0367], ["As", 0.385, 0.6279, 0.0367], ["As", 0.5993, 0.354, 0.0383], ["As", 0.892, 0.1392, 0.0391], ["As", 0.6302, 0.8803, 0.0377], ["As", 0.8697, 0.6188, 0.0412], ["Al", 0.0506, 0.2307, 0.9944], ["Ga", 0.2262, 0.0082, 0.0017], ["Al", 0.9739, 0.7439, 0.9949], ["Ga", 0.2928, 0.4551, 0.0083], ["Al", 0.4328, 0.2397, 0.9819], ["Ga", 0.7947, 0.9814, 0.0029], ["Al", 0.537, 0.7292, 0.9959], ["Ga", 0.7165, 0.5041, 0.0078], ["O", 0.9498, 0.8901, 0.8144], ["Ba", 0.2995, 0.1074, 0.603], ["O", 0.0609, 0.5475, 0.6714], ["N", 0.473, 0.7868, 0.5031], ["Sc", 0.2054, 0.3713, 0.9252], ["O", 0.4545, 0.7904, 0.8279], ["Sc", 0.2685, 0.5179, 0.8365], ["Sc", 0.0315, 0.896, 0.8669], ["Sc", 0.4825, 0.7273, 0.4506], ["O", 0.9397, 0.8017, 0.6658], ["N", 0.3742, 0.53, 0.7782], ["O", 0.5787, 0.0336, 0.5355], ["O", 0.3781, 0.3739, 0.4148], ["N", 0.8883, 0.3601, 0.423], ["Ba", 0.7417, 0.763, 0.9289], ["Sc", 0.8541, 0.3077, 0.8685], ["Ba", 0.3747, 0.12, 0.488], ["O", 0.001, 0.6361, 0.9585], ["N", 0.5361, 0.1657, 0.9517], ["Ba", 0.2744, 0.4827, 0.4688], ["N", 0.8596, 0.3452, 0.7508], ["O", 0.2514, 0.235, 0.5458], ["O", 0.442, 0.4842, 0.8539], ["O", 0.0948, 0.4649, 0.5279], ["Sc", 0.0217, 0.2455, 0.4456], ["Sc", 0.8658, 0.5637, 0.8537], ["Sc", 0.488, 0.9791, 0.9367], ["Sc", 0.095, 0.6791, 0.9111], ["Sc", 0.0658, 0.9466, 0.6707], ["Sc", 0.1825, 0.23, 0.7028], ["O", 0.2201, 0.887, 0.6914], ["Sc", 0.4503, 0.1676, 0.7774], ["Ba", 0.1923, 0.6445, 0.7199], ["O", 0.4495, 0.0135, 0.6663], ["Sc", 0.2812, 0.3744, 0.7648], ["Ba", 0.7012, 0.9324, 0.4774], ["N", 0.168, 0.0087, 0.8502], ["N", 0.8876, 0.8667, 0.9785], ["N", 0.3337, 0.3614, 0.9675], ["O", 0.4106, 0.8648, 0.4148], ["O", 0.0995, 0.0955, 0.9748], ["O", 0.4189, 0.5933, 0.636], ["O", 0.8703, 0.5782, 0.519], ["Ba", 0.2121, 0.4728, 0.6218], ["O", 0.7175, 0.2065, 0.6035], ["Sc", 0.803, 0.5064, 0.7721], ["O", 0.7929, 0.082, 0.9582], ["O", 0.6312, 0.9456, 0.902], ["O", 0.1328, 0.7245, 0.5174], ["Sc", 0.9295, 0.6252, 0.6447], ["Sc", 0.0409, 0.0276, 0.4916], ["Ba", 0.7866, 0.1631, 0.5416], ["Ba", 0.6824, 0.804, 0.8155], ["O", 0.5483, 0.0545, 0.4421], ["O", 0.7337, 0.257, 0.9088], ["Sc", 0.1887, 0.1968, 0.8428], ["N", 0.9323, 0.4539, 0.8937], ["Sc", 0.336, 0.9639, 0.834], ["Ba", 0.5908, 0.5992, 0.5919], ["O", 0.2182, 0.5437, 0.8983], ["Sc", 0.7471, 0.0732, 0.8993], ["N", 0.9537, 0.5631, 0.7974], ["Ba", 0.3635, 0.8025, 0.6335], ["O", 0.5654, 0.8177, 0.5979], ["O", 0.6424, 0.5896, 0.7771], ["O", 0.3824, 0.9652, 0.8904], ["N", 0.1215, 0.3766, 0.7368], ["O", 0.0795, 0.0199, 0.6197], ["O", 0.3022, 0.9032, 0.7756], ["Sc", 0.885, 0.7557, 0.7191], ["Sc", 0.7427, 0.2586, 0.7927], ["O", 0.8607, 0.8827, 0.4187], ["O", 0.5632, 0.3017, 0.7904], ["O", 0.058, 0.3361, 0.9578], ["O", 0.3208, 0.0011, 0.9603], ["Ba", 0.4524, 0.6843, 0.893], ["O", 0.0042, 0.071, 0.4376], ["N", 0.7832, 0.4073, 0.826], ["O", 0.5047, 0.8045, 0.9547], ["O", 0.6661, 0.7389, 0.4387], ["Ba", 0.4978, 0.2588, 0.8775], ["O", 0.0324, 0.7757, 0.7485], ["O", 0.0058, 0.2043, 0.5002], ["Sc", 0.5068, 0.1408, 0.6982], ["O", 0.2908, 0.7084, 0.4517], ["Sc", 0.2282, 0.0191, 0.9112], ["N", 0.9117, 0.3, 0.6698], ["Ba", 0.5871, 0.6307, 0.7099], ["O", 0.0013, 0.7071, 0.8648], ["Sc", 0.8912, 0.0667, 0.8243], ["Sc", 0.8148, 0.3385, 0.6238], ["Ba", 0.7384, 0.5364, 0.4593], ["Ba", 0.094, 0.9918, 0.7664], ["Sc", 0.929, 0.5059, 0.5697], ["Sc", 0.4971, 0.8868, 0.5505], ["Sc", 0.0211, 0.3758, 0.7921], ["O", 0.5105, 0.5447, 0.4458], ["Sc", 0.0908, 0.2959, 0.542], ["Sc", 0.0311, 0.5981, 0.4982], ["N", 0.0344, 0.0985, 0.6986], ["N", 0.689, 0.1172, 0.6963], ["Sc", 0.9344, 0.4631, 0.9485], ["O", 0.787, 0.4041, 0.9723], ["N", 0.8141, 0.0907, 0.7702], ["O", 0.8454, 0.5868, 0.7108], ["N", 0.3536, 0.2222, 0.7309], ["Sc", 0.7031, 0.2386, 0.9623], ["O", 0.4158, 0.7582, 0.7275], ["O", 0.5147, 0.0281, 0.7458], ["Sc", 0.2786, 0.8136, 0.5053], ["O", 0.0495, 0.539, 0.4453], ["Sc", 0.0312, 0.1987, 0.637], ["O", 0.2042, 0.9696, 0.4935], ["O", 0.0234, 0.629, 0.5968], ["N", 0.9637, 0.3162, 0.585], ["N", 0.1072, 0.8666, 0.9207], ["O", 0.7242, 0.6651, 0.865], ["Sc", 0.3641, 0.7269, 0.7859], ["Sc", 0.9643, 0.4287, 0.7061], ["N", 0.1928, 0.3706, 0.8163], ["O", 0.1945, 0.2578, 0.4444], ["Sc", 0.3682, 0.9223, 0.7236], ["Sc", 0.694, 0.9999, 0.7391], ["O", 0.2101, 0.6803, 0.8125], ["O", 0.9913, 0.2202, 0.827], ["O", 0.73, 0.826, 0.7309], ["O", 0.3216, 0.8847, 0.5619], ["Sc", 0.0362, 0.7165, 0.8048], ["O", 0.9141, 0.969, 0.5226], ["Sc", 0.863, 0.187, 0.7149], ["Ba", 0.6797, 0.0031, 0.632], ["Sc", 0.9756, 0.9828, 0.9443], ["N", 0.3604, 0.1407, 0.8242], ["Sc", 0.5294, 0.4778, 0.804], ["O", 0.6369, 0.6211, 0.9816], ["O", 0.7505, 0.1531, 0.8439], ["N", 0.8053, 0.5221, 0.6131], ["Ba", 0.04, 0.8434, 0.5715], ["N", 0.9088, 0.008, 0.8884], ["N", 0.1934, 0.2594, 0.6468], ["O", 0.2314, 0.2211, 0.8977]]}, "definitions": "The barrier for holes is the channel's valence edge less the insulator's, and that for electrons is the insulator's conduction edge less the channel's. By our own rule, the glass's valence edge passes over one filled level for every 20 anions, which in oxides usually puts it 0.2 to 0.7 eV under the highest, and with nitrogen can put it further. Its conduction edge passes over up to as many empty levels that are spread over fewer than ten atoms.", "run_times": ["r²SCAN and HSE06 on the channel's crystal in our DFT code (8 atoms): 41 s on 16 vCPUs (AMD EPYC).", "melt, quench and vibrations of the glass with PET-MAD, 6 runs (102 atoms): 1,919 to 2,031 s each on 4 vCPUs (AMD EPYC).", "r²SCAN relaxation of the glass in our DFT code, 6 runs (102 atoms): 151 to 1,035 s each on 16 vCPUs (AMD EPYC, Intel Xeon).", "levels of the glass in our DFT code, once with HSE06 and twice with dielectric-dependent PBE0, 6 runs (102 atoms): 295 to 600 s each on 16 vCPUs (AMD EPYC, Intel Xeon).", "melt and quench of the insulator on the channel with PET-MAD, 10 runs (229 atoms): 680 to 1,162 s each on 16 vCPUs (AMD EPYC, Intel Xeon).", "r²SCAN relaxation of the stack in our DFT code, 10 runs (229 atoms): 217 to 605 s each on 16 vCPUs (AMD EPYC, Intel Xeon)."]}